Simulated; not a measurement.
{"formula": "Ta2O5", "space_group": "C2/c", "property": "point defect", "of": {"defect": "interstitial Na"}, "method": {"name": "HSE06 supercell at one k-point, with the atoms relaxed from where r²SCAN left them after a search in PBEsol, and corrected for its size, with r²SCAN's changes of energy in a larger supercell of 168 atoms", "program": "VASP 6.6.1, with our DFT code for the band gap and the permittivities, and pydefect 0.10.1 for the correction", "known_error": "This sort of defect wasn't checked systematically, but donors' levels deeper than 0.1 eV were 0.3 eV from measured ones on average, and anion vacancies' 0.5 eV; those tests had no larger supercell and no relaxation in the hybrid. This method failed a later check on impurities of many sorts, though it would have passed without the cases in Ge. It missed 11 of 52 measured levels, and we allowed at most a fifth. With each missed one put at a band edge, it was off by 17% of the gap on average, and a guess of mid-gap by 24%. That leaves out 54 more, which it hadn't settled or hadn't been run for. Of the 33 in hosts other than Ge it missed 2, and was off by 9%, against that guess's 24%."}, "notes": ["Charges from +1 to −1 were calculated, in a supercell of 70 atoms whose images lie 9.7 Å apart. There, at one mean-value k-point, away from Γ, VASP relaxed 18 defect structures with PBEsol, and then, with r²SCAN, the best at each charge that the defect held. A relaxation stops, often at its first step in the second functional, once it is predicted to gain under 4 meV more in the first or 8 meV in the second, and that gain is counted. One that runs out of steps may have up to 50 meV left. The size correction (after Kumagai and Oba) uses a static permittivity of 20 to 47 by axis.", "Only its likeliest places were calculated, so a lower one may have been missed. Only the nearest neighbours are listed, so longer bonds may be left out.", "A shallow level's depth isn't the hybrid's own, since the model takes its mass and permittivity from the study in r²SCAN. In such a compound of Ta, HSE06's gap may be too wide as well as too narrow, and the levels' depths err with it.", "The remaining notes are on the crystal's structure and ground state.", "In a wide-gap oxide of Ti, V, Nb, Ta, Mo or W, the gap in r²SCAN is typically 0 to 15% below the measured edge of absorption, by our tests."], "caution": "Some of these results are doubtful; see the notes after them.", "structure": {"cell": {"a": 12.82, "b": 4.867, "c": 5.534, "beta": 103.83}, "sites": [["Ta", "8f", 0.1403, 0.2463, 0.2653], ["O", "4e", 0, 0.1032, 0.25], ["O", "8f", 0.1103, 0.4452, 0.975], ["O", "8f", 0.2049, 0.0707, 0.6276]], "relaxed_in": "r²SCAN", "starting_structure": "a calculated one from the Open Quantum Materials Database"}, "values": {"host_band_gap_eV": 4.7, "stable_charges": [1, 0], "further_charges_may_be_stable": true, "transition_levels": [{"charges": "+1/0", "above_valence_band_eV": 4.67, "below_conduction_band_eV": 0.03, "kind": "shallow donor"}]}, "ground_state": {"method": "r²SCAN", "program": "our DFT code", "energy_above_hull_meV_per_atom": 0, "magnetic_order": "none"}, "notes_on_the_results": {"notes": ["VASP then relaxed the perfect cell and two of the defect's structures in HSE06, on the same lattice. The perfect cell's atoms moved by up to 0.04 Å, which gained 0.08 eV, and the defect's structures were given the same moves beforehand. The valence-band top is the perfect cell's highest level, moved by r²SCAN's step from its k-point to the true top. The gap of 4.70 eV is HSE06's by our DFT code on r²SCAN's structure, plus the 0.01 eV by which relaxing widened it at the cell's k-point. These values leave out spin–orbit coupling, which narrows the ground state's gap by 0.04 eV.", "With r²SCAN, VASP also relaxed the states that are stable or nearly so in a larger supercell, of 168 atoms whose images lie 12.8 Å apart, and corrected them likewise. That changed their energies by −0.06 eV at +1 and −0.26 eV at 0. HSE06 wasn't run in that cell, and its energies at those charges are given the same changes. A still larger cell might move a level by up to as much again, either way.", "As the Fermi level rises through the gap, the defect's charge goes from +1 to 0. (+1/0) is shallow: no deeper state of its electron was found, and a hydrogen-like model with a calculated band mass of 2 free-electron masses binds it by roughly 0.03 eV. No negative state was found to be stable in the gap (but no starting structure put a second electron into the first one's distortion).", "Counting from the valence-band top, the study from r²SCAN's energies, in HSE06's gap of 4.69 eV on r²SCAN's structure, has (+1/0) at 4.48 eV. That study's energy at a charge of 0 isn't plain r²SCAN's, whose self-interaction tends to spread a carrier. The trapped electron's energy is taken from its orbital, as calculated in the same structure without that carrier.", "At a charge of +1, it has 6 O at 2.06 to 2.51 Å.", "In HSE06 some of the charge is in a band at a charge of 0, so that state is left out.", "The defect's own relaxation in HSE06 gained 0.01 eV at +1.", "These further numbers aren't settled. A state at a charge of 0 isn't counted, since some of the charge is in a band. If it is counted, then by HSE06's own states, at +1 and 0, (+1/0) lies 0.38 eV below the conduction-band bottom. The energy of so spread an electron depends on the cell. At its one k-point, the perfect crystal's lowest empty level lies 0.10 eV above the conduction-band bottom, and the electron gains up to 0.16 eV by exchange with itself.", "The functionals r²SCAN and HSE06 agree that this defect can turn positive (a donor level), and that it is stable at a charge of +1 and 0. A level counts here however deep it is, and needn't dope the crystal. Further charges may be stable in each. The defect has no settled list of charges in DD-RSH-CAM. The one level that can be compared is (+1/0): r²SCAN and HSE06 put it 96% and 99% of the way up their gaps, and differ by 3% of the gap. In HSE06 it is taken as shallow, with a hydrogen-like model's depth. Levels that aren't settled in DD-RSH-CAM are left out of this comparison, and the functionals may differ more on those. These results aren't independent: each hybrid starts from r²SCAN's structures and spins and tries no other charge, and r²SCAN takes HSE06's band edges.", "Across a series of dopants between the atoms in this crystal, r²SCAN, HSE06 and DD-RSH-CAM mostly agree on the trend of the levels that all three give as values. Among 7 dopants, 13 pairs of those levels have the same charges and lie at least 5% of the gap apart in some functional, and all three put 11 of these pairs in the same order. That leaves out any level that one of them doesn't settle, on which they may agree less. On whether a dopant can turn positive, negative, both or neither anywhere in the gap, they agree for 6 of the 6 whose stable charges all three give."]}, "run_times": {"this_property": ["Our DFT code, r²SCAN single point (14 atoms, 60 k-points): 4 s on 4 vCPUs (AMD EPYC).", "Our DFT code, HSE06 single point with band energies (14 atoms, 36 k-points, bands at 7 k-points): 61 s on 16 vCPUs (AMD EPYC).", "Our DFT code, r²SCAN single point with band energies (14 atoms, 120 k-points, bands at 4 k-points): 8 s on 4 vCPUs (AMD EPYC).", "Our DFT code, r²SCAN DFPT Γ-point phonons, permittivity and Born charges with their ground state (14 atoms, 60 k-points, further k-points of its own for the field's response): 23 s on 16 vCPUs (AMD EPYC).", "pydefect, finite-size charge corrections, 26 runs: 2 to 5 s each on 4 vCPUs (AMD EPYC), summing to 66 s.", "Its runs, timed or not, include those on the perfect crystal, and the semilocal search for the defect's structures."]}}